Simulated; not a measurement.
{"formula": "Cu2ScGaO4", "space_group": "P-3m1", "property": "point defect", "of": {"defect": "Co on Sc's site"}, "method": {"name": "DD-RSH-CAM supercell at one k-point, with the atoms held where r²SCAN left them after a search in PBEsol, and corrected for its size", "program": "VASP 6.6.1, with our DFT code for the band gap and the permittivities, and pydefect 0.10.1 for the correction", "known_error": "Only four levels of V to Ni in semiconductors were checked, which were 0.5 eV from measured ones on average and up to 1.2."}, "notes": ["Charges from +2 to −2 were calculated, in a supercell of 96 atoms whose images lie 10.7 Å apart. There, at one mean-value k-point, away from Γ, VASP relaxed 24 defect structures with PBEsol, and then, with r²SCAN, the best at each charge that the defect held. A relaxation stops, often at its first step in the second functional, once it is predicted to gain under 4 meV more in the first or 8 meV in the second, and that gain is counted. One that runs out of steps may have up to 50 meV left. The size correction (after Kumagai and Oba) uses a static permittivity of 7.4 to 13.1 by axis.", "VASP then ran DD-RSH-CAM on two of the defect's structures and on the perfect cell, with the atoms held. Those are the states that were stable in r²SCAN or might become so, with any other spin that lay lowest in PBEsol but that neither of the two could hold, and the hybrid hasn't tested any other charge. The valence-band top is the perfect cell's highest level, moved by r²SCAN's step from its k-point to the true top, and the gap of 3.3 eV is DD-RSH-CAM's by our DFT code. DD-RSH-CAM's share of exact exchange falls from 100% at short range to 18% at long range, which is the inverse of the crystal's electronic permittivity, and is half way between at 0.3 Å. In our tests DD-RSH-CAM gives Cu₂O its measured gap, but makes those of CuCl, CuBr and CuI 0.5 to 0.8 eV too wide.", "An electron that might trap itself beside it wasn't sought. Only the nearest neighbours are listed, so longer bonds may be left out.", "The remaining notes are on the crystal's structure and ground state.", "r²SCAN binds monovalent Cu in oxides too weakly against divalent Cu and the metal, by about 0.1 eV for each Cu atom in our test against measurement. So it makes Cu₂O unstable against CuO and Cu, though the real one is stable.", "r²SCAN puts Cu's and Ag's filled d levels too high, so such a compound's gap is typically 0.8 to 1.5 eV too narrow, and can close."], "caution": "Some of these results are doubtful; see the notes after them.", "values": {"host_band_gap_eV": 3.27, "stable_charges": [0, -1], "further_charges_may_be_stable": true, "transition_levels": [{"charges": "0/-1", "above_valence_band_eV": null, "below_conduction_band_eV": null}]}, "structure": {"cell": {"a": 3.092, "c": 11.411}, "sites": [["Cu", "2d", "1/3", "2/3", 0.2538], ["Sc", "1a", 0, 0, 0], ["Ga", "1b", 0, 0, 0.5], ["O", "2d", "1/3", "2/3", 0.0937], ["O", "2d", "1/3", "2/3", 0.4154]], "relaxed_in": "r²SCAN", "starting_structure": "a calculated one from the Open Quantum Materials Database"}, "ground_state": {"method": "r²SCAN", "program": "our DFT code", "energy_above_hull_meV_per_atom": 38, "magnetic_order": "none"}, "notes_on_the_results": {"notes": ["As the Fermi level rises through the gap, the defect's charge goes from 0 to −1. (0/−1) isn't settled: at a charge of 0, a further hole may well be held like the one before it, but this method can't show by how much. It isn't known whether the defect can turn positive.", "Counting from the valence-band top, the study from r²SCAN's energies, in HSE06's gap of 2.5 eV, has (0/−1) at 1.65 eV. That puts (0/−1) 0.87 eV below HSE06's conduction-band bottom.", "At a charge of −1, with three unpaired electrons and 93% of the atoms' spin on one Co, it has 6 O at 2.09 Å, where Sc had 6 O at 2.08 Å.", "At a charge of −2 at least one starting structure didn't settle, or rearranged the whole cell, and is left out. Where Co has a partly filled d or f shell, its levels are less sure, since its structures and spins come from semilocal functionals, and a hybrid too can misplace such a shell.", "These further numbers aren't settled. By DD-RSH-CAM's own states, at 0 and −1, (0/−1) lies 0.01 eV inside the valence band."]}, "run_times": {"this_property": ["Our DFT code, r²SCAN DFPT permittivity and Born charges with their ground state (8 atoms, 225 k-points, further k-points of its own for the field's response): 8 s on 16 vCPUs (AMD EPYC).", "Our DFT code, RPA@r²SCAN dielectric matrix at one q-point with its ground state (8 atoms, 9 k-points, 848 empty bands, 150 eV screening cutoff): 19 s on 4 vCPUs (Intel Xeon).", "Our DFT code, DD-RSH-CAM single point (8 atoms, 225 k-points): 43 s on 16 vCPUs (Intel Xeon).", "Our DFT code, DD-RSH-CAM's screened stand-in single point with band energies (8 atoms, 225 k-points, bands at 3 k-points): 63 s on 16 vCPUs (Intel Xeon).", "Our DFT code, r²SCAN single point (8 atoms, 144 k-points): 5 s on 4 vCPUs (AMD EPYC).", "Our DFT code, HSE06 single point with band energies (8 atoms, 225 k-points, bands at 3 k-points): 69 s on 16 vCPUs (AMD EPYC).", "Our DFT code, r²SCAN single point with band energies (8 atoms, 225 k-points, bands at 4 k-points): 9 s on 4 vCPUs (AMD EPYC).", "Our DFT code, r²SCAN DFPT Γ-point phonons, permittivity and Born charges with their ground state (8 atoms, 225 k-points, further k-points of its own for the field's response): 17 s on 16 vCPUs (AMD EPYC).", "pydefect, finite-size charge corrections, 27 runs: 2 to 7 s each on 4 vCPUs, summing to 73 s.", "Its runs, timed or not, include those on the perfect crystal, and the semilocal search for the defect's structures."]}}